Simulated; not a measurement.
{"formula": "Zn4MnSe5", "space_group": "Cm", "property": "refractive index and optical absorption", "method": {"name": "r²SCAN by independent particles, moved to HSE06's gap, without excitons, local fields, phonons or spin–orbit coupling", "program": "dft", "known_error": "We have no test on magnets, and in our tests on 54 other crystals with direct gaps over 1.2 eV, it missed the refractive index measured below the gap by 3% on average."}, "notes": ["In a magnet one shift for all transitions is crude, and those within an ion's own shell, which colour many such crystals, are missing.", "The onsets share the error of HSE06's gap. In our tests on eight chalcogenides of divalent manganese, HSE06 missed the measured gap by 0.3 eV on average, and was about 1 eV too narrow in the one oxide.", "The remaining notes are on the crystal's structure and ground state.", "r²SCAN can choose the wrong magnetic order, or give one to a crystal that really has none."], "caution": "The crystal's structure or ground state is in some doubt; see the notes after the results.", "values": {"refractive_index_at_long_wavelengths": 2.44, "electronic_permittivity": 5.97, "refractive_index_at_589_nm": 2.61, "refractive_index_at_589_nm_by_polarisation": {"at 29° from a": 2.6, "at 59° from c": 2.61, "at 9° from b": 2.61}, "birefringence_at_long_wavelengths": 0.01, "birefringence_at_589_nm": 0.012, "abbe_number": null, "onset_of_direct_absorption_at_1_per_μm_eV": 2.59, "onset_above_band_gap_eV": 0.06, "onset_of_direct_absorption_at_10_per_μm_eV": 3.62, "direct_absorption_at_589_nm_per_μm": 0, "efficiency_of_an_ideal_solar_cell_0.5_μm_thick_by_direct_absorption_percent": 10.7}, "structure": {"cell": {"a": 13.385, "b": 4.019, "c": 9.894, "beta": 119.38}, "sites": [["Zn", "2a", 0, 0, 0], ["Zn", "2a", 0.1997, 0, 0.796], ["Zn", "2a", 0.4029, 0, 0.6061], ["Zn", "2a", 0.6043, 0, 0.4028], ["Mn", "2a", 0.8019, 0, 0.2009], ["Se", "2a", 0.0069, 0, 0.2525], ["Se", "2a", 0.1967, 0, 0.0423], ["Se", "2a", 0.4002, 0, 0.8525], ["Se", "2a", 0.6002, 0, 0.6486], ["Se", "2a", 0.8041, 0, 0.4582]], "relaxed_in": "r²SCAN", "starting_structure": "a calculated one from the Materials Project"}, "ground_state": {"method": "r²SCAN", "program": "dft", "energy_above_hull_meV_per_atom": 7, "magnetic_order": "antiferromagnetic"}, "notes_on_the_results": {"notes": ["Every transition is moved up by 0.61 eV, which makes the least direct gap 2.53 eV, as in HSE06. That is also its band gap.", "The transition across r²SCAN's least direct gap is allowed: its Kane energy 2|p|²/m is 3.00 eV, as a mean over polarisations. Another strong transition lies only 0.06 eV higher, and isn't counted.", "Some polarisation reaches 1 per μm at 2.55 eV, and at 2.64 eV all of them do, a spread of 0.09 eV. The first polarisation lies at 15° from a and the last at 28° from b, 88° apart.", "Up to 10 eV, the mean ε₂, smoothed, has a peak of 11 at 6.8 eV.", "The mean index rises by 0.1965 from 656 to 486 nm, for an Abbe number of 8.2, which doesn't count, since the crystal absorbs at or near those wavelengths.", "Sunlight (AM1.5G) offers 5.9 mA/cm² above the band gap of 2.53 eV, of which a film 500 nm thick on a mirror, with no reflection at its front, absorbs 5.2. With only the radiative loss of a perfect absorber with that gap, a film's efficiency would be 10.7%.", "The remaining notes are on the crystal's structure and ground state.", "Without a U, the gap in r²SCAN of a compound with moments on an open d shell can be several times too narrow."]}, "run_times": {"this_property": ["HSE06 single point with band energies (20 atoms, 18 k-points, bands at 5 k-points, spin-polarised): 2.5 min on 16 vCPUs (AMD EPYC).", "r²SCAN single point with independent-particle optics, 2 runs (20 atoms, 80 k-points, spin-polarised): 2.4 min (1 k-point for the optics, 44 empty bands) and 57 min (96 empty bands) on 16 vCPUs (AMD EPYC).", "Together these used 16 vCPU-hours."]}}